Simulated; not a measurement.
{"formula": "RbLiCN2", "space_group": "P2/c", "property": "spin–orbit splittings at the band edges", "method": {"name": "r²SCAN with spin–orbit coupling", "program": "dft", "known_error": "In our tests on 11 semiconductors with no atom heavier than tellurium, r²SCAN's split-off energies were typically 5% under the measured ones (in Carrier and Wei, arXiv:cond-mat/0403409), while its gaps are usually too narrow, and its spin splittings have had only one test against measurement (Sakano et al., arXiv:1205.3005)."}, "notes": ["The bands, and so the gap, were made self-consistent with spin–orbit coupling, with no atom moved.", "The crystal has an inversion, which with time reversal keeps every level twofold, so no band's spins are split.", "Coordinates of k are in the reciprocal axes of the conventional cell.", "The remaining notes are on the crystal's structure and ground state.", "The gap in r²SCAN is typically 20 to 30% too narrow, by our tests."], "values": {"r²SCAN_gap_without_the_coupling_eV": 3.88, "r²SCAN_gap_with_the_coupling_eV": 3.88, "valence_top_at": "zone-boundary point k = (0, 0.5, 0)", "conduction_bottom_at": "zone-boundary point k = (0.5, 0, 0)", "valence_spin_splitting_meV": 0, "valence_spin_splitting_coefficient_α_eV_Å": 0, "conduction_spin_splitting_meV": 0, "conduction_spin_splitting_coefficient_α_eV_Å": 0}, "structure": {"cell": {"a": 5.859, "b": 4.453, "c": 5.943, "beta": 107.92}, "sites": [["Rb", "2e", 0, 0.2381, 0.25], ["Li", "2f", 0.5, 0.9879, 0.25], ["C", "2b", 0.5, 0.5, 0], ["N", "4g", 0.3582, 0.287, 0.9604]], "relaxed_in": "r²SCAN", "starting_structure": "a calculated one from the Alexandria database"}, "ground_state": {"method": "r²SCAN", "program": "dft", "energy_above_hull_meV_per_atom": 47, "magnetic_order": "none"}, "notes_on_the_results": {"notes": ["Without the coupling, neither edge is a threefold level that lies clear of the other bands, so no split-off energy is given."]}, "run_times": {"this_property": ["r²SCAN+SOC single point with band energies (10 atoms, 60 k-points, with a search for the band edges over many further k-points): 4 s on 16 vCPUs (AMD EPYC)."]}}